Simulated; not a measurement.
{"formula": "RbTl(SH)2", "space_group": "I4/m", "property": "effective masses", "method": {"name": "r²SCAN without spin–orbit coupling or phonons, as the bare bands' conductivity masses, averaged over each edge's carriers at 300 K", "program": "The DFT code and BoltzTraP2 26.3.1", "known_error": "Without spin–orbit coupling, masses in compounds of Tl, Pb, Bi, Po or At can be far off, and in our tests on two lead chalcogenides were about four times the measured ones or more."}, "notes": ["A carrier's mass is the harmonic mean over directions.", "The distance to the next band is the least at one k-point, among the states within 0.1 eV of the edge.", "Spin–orbit coupling on its heavy atoms can change the masses markedly.", "Coordinates of k are in the reciprocal axes of the conventional cell.", "The remaining notes are on the crystal's structure and ground state.", "The gap in r²SCAN is typically 20 to 30% too narrow, by our tests.", "With spin–orbit coupling a gap in r²SCAN is usually too narrow, so it needn't be nearer the real one than the gap without."], "values": {"electron_mass_mₑ": 0.33, "electron_masses_by_direction_mₑ": {"in the ab plane": 0.36, "along c": 0.27}, "electron_density_of_states_mass_mₑ": 0.32, "effective_density_of_conduction_states_at_300_K_per_cm3": 4.5e+18, "conduction_bottom_at": "zone-boundary point k = (0, 0, 1)", "distance_to_the_next_conduction_band_eV": 0.92, "hole_mass_mₑ": 1.0, "hole_masses_by_direction_mₑ": {"in the ab plane": 0.94, "along c": 1.1}, "hole_density_of_states_mass_mₑ": 1.2, "effective_density_of_valence_states_at_300_K_per_cm3": 3.3e+19, "valence_top_at": "zone-boundary point k = (0, 0, 1)", "distance_to_the_next_valence_band_eV": 0.05}, "structure": {"cell": {"a": 7.714, "c": 8.996}, "sites": [["Rb", "4d", 0, 0.5, 0.25], ["Tl", "4e", 0, 0, 0.2062], ["H", "8h", 0.2474, 0.3929, 0], ["S", "8h", 0.2175, 0.746, 0]], "relaxed_in": "r²SCAN", "starting_structure": "a calculated one, made by putting other elements into a structure from the Materials Project or the Crystallography Open Database and relaxing it with the learned potential PET-OMat"}, "ground_state": {"method": "r²SCAN", "program": "dft", "energy_above_hull_meV_per_atom": 4, "magnetic_order": "none"}, "run_times": {"this_property": ["r²SCAN single point with band energies, 2 runs (12 atoms, 45 k-points): 7 s (bands at 1 k-point) and 12 s (bands at 32 k-points) on 4 vCPUs (Intel Xeon).", "r²SCAN single point with band energies, 5 runs (12 atoms, 45 k-points): from 12 s (bands at 267 k-points) to 20 s (bands at 182 k-points) on 16 vCPUs (Intel Xeon), summing to 82 s.", "BoltzTraP2, band interpolation and Boltzmann transport (12 atoms, 3 bands, 524 irreducible k-points): 15 s on 4 vCPUs (AMD EPYC).", "Together these used 24 vCPU-minutes."]}}